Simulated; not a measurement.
{"formula": "LaScZn", "space_group": "P4/nmm", "property": "orbital make-up of the electronic states", "method": {"name": "r²SCAN, with Löwdin's projections of the states", "program": "our DFT code", "known_error": "In our tests on 61 crystals, our DFT code and VASP agreed within 0.05 eV on a centre and 1 point on a share nine times in ten, but another choice of orbitals often changes a share by 10 to 60% of itself, and typically moves a centre by 0.1 eV, or by 0.3 for an early metal's d and 0.7 for a metal's p."}, "notes": ["Our DFT code projects the states on free atoms' orbitals, made orthogonal by Löwdin's method, and our own script averages over energy, so counts and shares are approximate.", "A shell's centre is the mean energy of the middle 80% of its filled states, over all its element's atoms, and its marks are the means around their 10% and 90% points. Its count includes its share of the bonds, so a formally empty shell has one too.", "In our tests against measurement (in arXiv:1505.05245 and arXiv:2007.11150), r²SCAN put the d states of Zn and Cd 1.6 to 3.2 eV too high.", "Energies are from the Fermi level, and states are counted down to −12 eV, or −17 for La 5d, Sc 3d and Zn 3d. A shell may have gaps between its marks, so its centre is a mean and needn't be a level. Weight in a distant band can pull a mark far out, and the centre too.", "Densities of states are of both spins, and are converged to about 5%, except beside narrow peaks and in dips. Those at the Fermi level are averaged over about 0.1 eV, so beside a steep edge they take in its tail.", "The rest of the states lies in shells that aren't named, such as most elements' outer s, or in no orbital, as between the atoms. Most metals' empty p shells aren't projected on, so their neighbours' counts and shares take in part of that weight.", "The d shells of La and Sc are wide enough to take in part of the neighbours' states, so their weight in the filled states and at the Fermi level can be too high.", "The f shell of La is empty in the free atom, so its count is mixed in from other states, and its weight in the filled states and at the Fermi level depends much on the projection."], "values": {"filled_shells": {"La 5d": {"electrons_per_atom": 2.5, "centre_eV": -1.21, "lower_mark_eV": -3.6, "upper_mark_eV": -0.4}, "La 4f": {"electrons_per_atom": 0.1, "centre_eV": -0.84, "lower_mark_eV": -3.2, "upper_mark_eV": -0.1}, "Sc 3d": {"electrons_per_atom": 1.9, "centre_eV": -1.15, "lower_mark_eV": -3.7, "upper_mark_eV": -0.3}, "Zn 3d": {"electrons_per_atom": 9.9, "centre_eV": -7.23, "lower_mark_eV": -7.3, "upper_mark_eV": -7.2}}, "states_at_the_fermi_level_per_eV_per_atom": 0.77, "mean_states_per_eV_per_atom_in_ranges_from_the_fermi_level": {"−1.5 to 0 eV": 0.93, "−0.3 to 0 eV": 0.68, "0 to 0.3 eV": 1.15, "0 to 1.5 eV": 1.4}, "shares_at_the_fermi_level_percent": {"Sc 3d": 38, "La 5d": 36, "La 4f": 5, "Zn 3d": 1, "the rest": 20}, "states_at_the_fermi_level_per_eV_per_atom_of_its_element": {"La 5d": 0.83, "La 4f": 0.11, "Sc 3d": 0.89, "Zn 3d": 0.016}}, "structure": {"origin_choice": 2, "cell": {"a": 4.704, "c": 7.107}, "sites": [["La", "2c", 0.25, 0.25, 0.3754], ["Sc", "2a", 0.75, 0.25, 0], ["Zn", "2c", 0.25, 0.25, 0.7903]], "relaxed_in": "r²SCAN", "starting_structure": "a calculated one from the Alexandria database"}, "ground_state": {"method": "r²SCAN", "program": "our DFT code", "energy_above_hull_meV_per_atom": 29, "magnetic_order": "none"}, "notes_on_the_results": {"notes": ["Within 1.5 eV of the Fermi level the density of states, per eV and atom and averaged over about 0.1 eV, is highest (2.43) at +1.35 eV. Within 1.5 eV of the Fermi level it is lowest (0.23) at the lower end of that range."]}, "run_times": {"this_property": ["Our DFT code, r²SCAN single point with density of states, 2 runs (6 atoms, 1,960-point k-mesh for the density of states, spin-polarised): 37 s (320 k-points) and 71 s (1,152 k-points) on 16 vCPUs (AMD EPYC)."]}}